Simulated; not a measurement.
{"series": "Binding of NH₃, to give M(III) with 1 × ammonia, at a net charge of +3", "what_changes": "the element M", "about": "These values are gathered from the members' own records, and the series may have further members that aren't given here. A pair of members is compared in the methods that have both. The methods disagree on it if two put it in opposite orders, each by more than any stated margin, and it's otherwise too close to tell if one is within that margin. Signs are counted likewise. A percentage is null where the mean size is within the margin. Agreement between methods doesn't show that they're right.", "quantities": [{"quantity": "log₁₀ K of binding, with 12 outer waters", "methods_and_checks": ["Single points in def2-TZVPD and SMD water, with any CCSD(T) in a local approximation (DLPNO) and near its basis limit, on B3LYP-D4's structures and vibrations of the lowest forms that a learned potential proposed, at 25 °C. Any CCSD(T) has ωB97M-V's outer waters. All methods share their arrangements, which scatter by about 6 kJ/mol a solute, so small differences between members may be chance. Against 553 binding constants that were measured, or follow from measured constants, ωB97M-V's values with 12 outer waters were 2.5 powers of ten off on average (50% of their mean size), with a mean error of +1.8. The other methods' average misses were: PBE0-D3(BJ) 3.3, r²SCAN-D4 2.9, CCSD(T) 2.5 (on 131). Between like-charged cases that differ only in the ion or the ligand, the 2741 changes were off by 67% of their measured mean size, and 92% of the 1754 of a power of ten or more had the right sign. Within one oxidation state, the 2708 changes were off by 67% of their measured mean size, and 92% of the 1736 of a power of ten or more had the right sign. The check of ωB97M-V, whose marks were 2 powers of ten, 50% and 85%, was missed."], "members": [{"member": "Sc", "note": "[Sc(H₂O)₇]³⁺ + NH₃ ⇌ [Sc(NH₃)(H₂O)₇]³⁺.", "ωB97M-V": 2.2, "PBE0-D3(BJ)": -0.2, "r²SCAN-D4": 1.4, "CCSD(T)": 1.5}, {"member": "Ti", "note": "[Ti(H₂O)₆]³⁺ + NH₃ ⇌ [Ti(NH₃)(H₂O)₅]³⁺ + H₂O.", "ωB97M-V": 2.0, "PBE0-D3(BJ)": 2.2, "r²SCAN-D4": 2.0}, {"member": "V", "note": "[V(H₂O)₆]³⁺ + NH₃ ⇌ [V(NH₃)(H₂O)₅]³⁺ + H₂O.", "ωB97M-V": 2.1, "PBE0-D3(BJ)": 2.7, "r²SCAN-D4": 2.3}, {"member": "Cr", "note": "[Cr(H₂O)₆]³⁺ + NH₃ ⇌ [Cr(NH₃)(H₂O)₅]³⁺ + H₂O.", "ωB97M-V": 6.4, "PBE0-D3(BJ)": 6.4, "r²SCAN-D4": 5.7}, {"member": "Mn", "note": "[Mn(H₂O)₆]³⁺ + NH₃ ⇌ [Mn(NH₃)(H₂O)₅]³⁺ + H₂O.", "ωB97M-V": 6.5, "PBE0-D3(BJ)": 6.5, "r²SCAN-D4": 6.0}, {"member": "Fe", "note": "[Fe(H₂O)₆]³⁺ + NH₃ ⇌ [Fe(NH₃)(H₂O)₅]³⁺ + H₂O.", "ωB97M-V": 3.5, "PBE0-D3(BJ)": 4.1, "r²SCAN-D4": 3.1}, {"member": "Co", "note": "[Co(H₂O)₆]³⁺ + NH₃ ⇌ [Co(NH₃)(H₂O)₅]³⁺ + H₂O.", "ωB97M-V": 8.7, "PBE0-D3(BJ)": 9.2, "r²SCAN-D4": 8.4, "CCSD(T)": 10.6}, {"member": "Ga", "note": "[Ga(H₂O)₆]³⁺ + NH₃ ⇌ [Ga(NH₃)(H₂O)₅]³⁺ + H₂O.", "ωB97M-V": 4.5, "PBE0-D3(BJ)": 5.3, "r²SCAN-D4": 4.4, "CCSD(T)": 5.0}, {"member": "Y", "note": "[Y(H₂O)₈]³⁺ + NH₃ ⇌ [Y(NH₃)(H₂O)₇]³⁺ + H₂O.", "ωB97M-V": 2.2, "PBE0-D3(BJ)": 2.5, "r²SCAN-D4": 2.1, "CCSD(T)": 2.3}, {"member": "Mo", "note": "[Mo(H₂O)₆]³⁺ + NH₃ ⇌ [Mo(NH₃)(H₂O)₅]³⁺ + H₂O.", "ωB97M-V": 7.6, "PBE0-D3(BJ)": 8.4, "r²SCAN-D4": 7.5}, {"member": "Ru", "note": "[Ru(H₂O)₆]³⁺ + NH₃ ⇌ [Ru(NH₃)(H₂O)₅]³⁺ + H₂O.", "ωB97M-V": 10.5, "PBE0-D3(BJ)": 10.8, "r²SCAN-D4": 10.0}, {"member": "Rh", "note": "[Rh(H₂O)₆]³⁺ + NH₃ ⇌ [Rh(NH₃)(H₂O)₅]³⁺ + H₂O.", "ωB97M-V": 12.0, "PBE0-D3(BJ)": 12.9, "r²SCAN-D4": 11.7, "CCSD(T)": 13.2}, {"member": "In", "note": "[In(H₂O)₆]³⁺ + NH₃ ⇌ [In(NH₃)(H₂O)₅]³⁺ + H₂O.", "ωB97M-V": 7.1, "PBE0-D3(BJ)": 7.1, "r²SCAN-D4": 6.4, "CCSD(T)": 7.2}, {"member": "La", "note": "[La(H₂O)₉]³⁺ + NH₃ ⇌ [La(NH₃)(H₂O)₇]³⁺ + 2 H₂O.", "ωB97M-V": 0.1, "PBE0-D3(BJ)": 2.0, "r²SCAN-D4": 0.3}, {"member": "Ce", "note": "[Ce(H₂O)₈]³⁺ + NH₃ ⇌ [Ce(NH₃)(H₂O)₈]³⁺.", "ωB97M-V": 4.3, "PBE0-D3(BJ)": 1.6, "r²SCAN-D4": 3.1}, {"member": "Ir", "note": "[Ir(H₂O)₆]³⁺ + NH₃ ⇌ [Ir(NH₃)(H₂O)₅]³⁺ + H₂O.", "ωB97M-V": 12.0, "PBE0-D3(BJ)": 12.8, "r²SCAN-D4": 11.9, "CCSD(T)": 13.2}, {"member": "Au", "note": "[Au(H₂O)₄]³⁺ + NH₃ ⇌ [Au(NH₃)(H₂O)₃]³⁺ + H₂O.", "ωB97M-V": 14.7, "PBE0-D3(BJ)": 14.5, "r²SCAN-D4": 13.1, "CCSD(T)": 16.1}, {"member": "Bi", "note": "[Bi(H₂O)₈]³⁺ + NH₃ ⇌ [Bi(NH₃)(H₂O)₇]³⁺ + H₂O.", "ωB97M-V": 6.0, "PBE0-D3(BJ)": 6.1, "r²SCAN-D4": 5.4, "CCSD(T)": 6.4}], "agreement": {"margin": 0.5, "all methods": {"on_each_member's_sign": {"agree": 16, "disagree": 0, "too_close_to_tell": 2}, "on_each_pair's_order": {"agree": 132, "disagree": 5, "too_close_to_tell": 16}}, "PBE0-D3(BJ) against ωB97M-V": {"on_each_member's_sign": {"agree": 16, "disagree": 0, "too_close_to_tell": 2}, "on_each_pair's_order": {"agree": 133, "disagree": 5, "too_close_to_tell": 15}, "mean_difference": 0.139, "mean_absolute_difference_as_percent_of_the_mean_size": 11.7, "mean_absolute_difference_in_changes_between_members_as_percent_of_their_mean_size": 22.6}, "r²SCAN-D4 against ωB97M-V": {"on_each_member's_sign": {"agree": 17, "disagree": 0, "too_close_to_tell": 1}, "on_each_pair's_order": {"agree": 139, "disagree": 0, "too_close_to_tell": 14}, "mean_difference": -0.422, "mean_absolute_difference_as_percent_of_the_mean_size": 7.5, "mean_absolute_difference_in_changes_between_members_as_percent_of_their_mean_size": 11.0}, "CCSD(T) against ωB97M-V": {"on_each_member's_sign": {"agree": 9, "disagree": 0}, "on_each_pair's_order": {"agree": 34, "disagree": 0, "too_close_to_tell": 2}, "mean_difference": 0.678, "mean_absolute_difference_as_percent_of_the_mean_size": 10.8, "mean_absolute_difference_in_changes_between_members_as_percent_of_their_mean_size": 17.8}}}, {"quantity": "log₁₀ K of binding, with no outer waters", "methods_and_checks": ["Single points in def2-TZVPD and SMD water, with any CCSD(T) in a local approximation (DLPNO) and near its basis limit, on B3LYP-D4's structures and vibrations of the lowest forms that a learned potential proposed, at 25 °C. Each species' form was chosen by ωB97M-V, allowing for outer waters, and so needn't be its lowest without them, or in another method. Against 553 binding constants that were measured, or follow from measured constants, ωB97M-V's values with no outer waters were 9.3 powers of ten off on average (185% of their mean size), with a mean error of +9.3. The other methods' average misses were: PBE0-D3(BJ) 10.0, r²SCAN-D4 10.1, LC-ωPBE-D3(BJ) 10.4, CCSD(T) 9.1 (on 188). Between like-charged cases that differ only in the ion or the ligand, the 2741 changes were off by 121% of their measured mean size, and 93% of the 1754 of a power of ten or more had the right sign. Within one oxidation state, the 2708 changes were off by 120% of their measured mean size, and 93% of the 1736 of a power of ten or more had the right sign. The check of ωB97M-V, whose marks were 2 powers of ten, 50% and 85%, was missed."], "members": [{"member": "Sc", "note": "[Sc(H₂O)₇]³⁺ + NH₃ ⇌ [Sc(NH₃)(H₂O)₇]³⁺.", "ωB97M-V": 1.8, "PBE0-D3(BJ)": 1.5, "r²SCAN-D4": 2.2, "LC-ωPBE-D3(BJ)": 1.5, "CCSD(T)": 1.1}, {"member": "Ti", "note": "[Ti(H₂O)₆]³⁺ + NH₃ ⇌ [Ti(NH₃)(H₂O)₅]³⁺ + H₂O.", "ωB97M-V": 4.4, "PBE0-D3(BJ)": 5.2, "r²SCAN-D4": 4.4, "LC-ωPBE-D3(BJ)": 5.3}, {"member": "V", "note": "[V(H₂O)₆]³⁺ + NH₃ ⇌ [V(NH₃)(H₂O)₅]³⁺ + H₂O.", "ωB97M-V": 5.9, "PBE0-D3(BJ)": 6.8, "r²SCAN-D4": 6.2, "LC-ωPBE-D3(BJ)": 7.0}, {"member": "Cr", "note": "[Cr(H₂O)₆]³⁺ + NH₃ ⇌ [Cr(NH₃)(H₂O)₅]³⁺ + H₂O.", "ωB97M-V": 7.8, "PBE0-D3(BJ)": 8.9, "r²SCAN-D4": 8.2, "LC-ωPBE-D3(BJ)": 9.1}, {"member": "Mn", "note": "[Mn(H₂O)₆]³⁺ + NH₃ ⇌ [Mn(NH₃)(H₂O)₅]³⁺ + H₂O.", "ωB97M-V": 11.0, "PBE0-D3(BJ)": 11.9, "r²SCAN-D4": 11.4, "LC-ωPBE-D3(BJ)": 12.1}, {"member": "Fe", "note": "[Fe(H₂O)₆]³⁺ + NH₃ ⇌ [Fe(NH₃)(H₂O)₅]³⁺ + H₂O.", "ωB97M-V": 7.2, "PBE0-D3(BJ)": 8.0, "r²SCAN-D4": 7.1, "LC-ωPBE-D3(BJ)": 8.4}, {"member": "Co", "note": "[Co(H₂O)₆]³⁺ + NH₃ ⇌ [Co(NH₃)(H₂O)₅]³⁺ + H₂O.", "ωB97M-V": 12.0, "PBE0-D3(BJ)": 12.9, "r²SCAN-D4": 12.0, "LC-ωPBE-D3(BJ)": 13.6, "CCSD(T)": 13.8}, {"member": "Ga", "note": "[Ga(H₂O)₆]³⁺ + NH₃ ⇌ [Ga(NH₃)(H₂O)₅]³⁺ + H₂O.", "ωB97M-V": 7.6, "PBE0-D3(BJ)": 8.5, "r²SCAN-D4": 7.8, "LC-ωPBE-D3(BJ)": 8.6, "CCSD(T)": 8.1}, {"member": "Y", "note": "[Y(H₂O)₈]³⁺ + NH₃ ⇌ [Y(NH₃)(H₂O)₇]³⁺ + H₂O.", "ωB97M-V": 1.5, "PBE0-D3(BJ)": 2.1, "r²SCAN-D4": 1.6, "LC-ωPBE-D3(BJ)": 2.2, "CCSD(T)": 1.6}, {"member": "Mo", "note": "[Mo(H₂O)₆]³⁺ + NH₃ ⇌ [Mo(NH₃)(H₂O)₅]³⁺ + H₂O.", "ωB97M-V": 8.0, "PBE0-D3(BJ)": 9.1, "r²SCAN-D4": 8.4, "LC-ωPBE-D3(BJ)": 9.0}, {"member": "Ru", "note": "[Ru(H₂O)₆]³⁺ + NH₃ ⇌ [Ru(NH₃)(H₂O)₅]³⁺ + H₂O.", "ωB97M-V": 12.1, "PBE0-D3(BJ)": 13.4, "r²SCAN-D4": 12.8, "LC-ωPBE-D3(BJ)": 13.3}, {"member": "Rh", "note": "[Rh(H₂O)₆]³⁺ + NH₃ ⇌ [Rh(NH₃)(H₂O)₅]³⁺ + H₂O.", "ωB97M-V": 14.2, "PBE0-D3(BJ)": 15.5, "r²SCAN-D4": 14.7, "LC-ωPBE-D3(BJ)": 15.4, "CCSD(T)": 15.4}, {"member": "In", "note": "[In(H₂O)₆]³⁺ + NH₃ ⇌ [In(NH₃)(H₂O)₅]³⁺ + H₂O.", "ωB97M-V": 8.8, "PBE0-D3(BJ)": 9.7, "r²SCAN-D4": 9.0, "LC-ωPBE-D3(BJ)": 9.6, "CCSD(T)": 8.9}, {"member": "La", "note": "[La(H₂O)₉]³⁺ + NH₃ ⇌ [La(NH₃)(H₂O)₇]³⁺ + 2 H₂O.", "ωB97M-V": -0.4, "PBE0-D3(BJ)": 1.0, "r²SCAN-D4": -0.7, "LC-ωPBE-D3(BJ)": 1.2}, {"member": "Ce", "note": "[Ce(H₂O)₈]³⁺ + NH₃ ⇌ [Ce(NH₃)(H₂O)₈]³⁺.", "ωB97M-V": 0.1, "PBE0-D3(BJ)": -0.2, "r²SCAN-D4": 0.7, "LC-ωPBE-D3(BJ)": -0.4}, {"member": "Ir", "note": "[Ir(H₂O)₆]³⁺ + NH₃ ⇌ [Ir(NH₃)(H₂O)₅]³⁺ + H₂O.", "ωB97M-V": 15.1, "PBE0-D3(BJ)": 16.5, "r²SCAN-D4": 15.8, "LC-ωPBE-D3(BJ)": 16.2, "CCSD(T)": 16.3}, {"member": "Au", "note": "[Au(H₂O)₄]³⁺ + NH₃ ⇌ [Au(NH₃)(H₂O)₃]³⁺ + H₂O.", "ωB97M-V": 22.5, "PBE0-D3(BJ)": 23.6, "r²SCAN-D4": 22.6, "LC-ωPBE-D3(BJ)": 23.5, "CCSD(T)": 23.9}, {"member": "Bi", "note": "[Bi(H₂O)₈]³⁺ + NH₃ ⇌ [Bi(NH₃)(H₂O)₇]³⁺ + H₂O.", "ωB97M-V": 4.5, "PBE0-D3(BJ)": 5.5, "r²SCAN-D4": 4.8, "LC-ωPBE-D3(BJ)": 5.4, "CCSD(T)": 4.9}], "agreement": {"margin": 0.5, "all methods": {"on_each_member's_sign": {"agree": 16, "disagree": 1, "too_close_to_tell": 1}, "on_each_pair's_order": {"agree": 143, "disagree": 2, "too_close_to_tell": 8}}, "PBE0-D3(BJ) against ωB97M-V": {"on_each_member's_sign": {"agree": 16, "disagree": 0, "too_close_to_tell": 2}, "on_each_pair's_order": {"agree": 144, "disagree": 0, "too_close_to_tell": 9}, "mean_difference": 0.878, "mean_absolute_difference_as_percent_of_the_mean_size": 11.7, "mean_absolute_difference_in_changes_between_members_as_percent_of_their_mean_size": 7.3}, "r²SCAN-D4 against ωB97M-V": {"on_each_member's_sign": {"agree": 16, "disagree": 0, "too_close_to_tell": 2}, "on_each_pair's_order": {"agree": 145, "disagree": 0, "too_close_to_tell": 8}, "mean_difference": 0.272, "mean_absolute_difference_as_percent_of_the_mean_size": 3.9, "mean_absolute_difference_in_changes_between_members_as_percent_of_their_mean_size": 4.8}, "LC-ωPBE-D3(BJ) against ωB97M-V": {"on_each_member's_sign": {"agree": 16, "disagree": 0, "too_close_to_tell": 2}, "on_each_pair's_order": {"agree": 143, "disagree": 0, "too_close_to_tell": 10}, "mean_difference": 0.939, "mean_absolute_difference_as_percent_of_the_mean_size": 12.8, "mean_absolute_difference_in_changes_between_members_as_percent_of_their_mean_size": 8.0}, "CCSD(T) against ωB97M-V": {"on_each_member's_sign": {"agree": 9, "disagree": 0}, "on_each_pair's_order": {"agree": 35, "disagree": 0, "too_close_to_tell": 1}, "mean_difference": 0.667, "mean_absolute_difference_as_percent_of_the_mean_size": 8.4, "mean_absolute_difference_in_changes_between_members_as_percent_of_their_mean_size": 11.4}}}, {"quantity": "the product's shortest bond from the centre to that ligand, in Å", "methods_and_checks": ["B3LYP-D4 in C-PCM water, with no outer waters. Each species' form was chosen by ωB97M-V, allowing for outer waters, and so needn't be its lowest without them, or in another method."], "members": [{"member": "Sc", "note": "In [Sc(NH₃)(H₂O)₇]³⁺.", "B3LYP-D4": 2.282}, {"member": "Ti", "note": "In [Ti(NH₃)(H₂O)₅]³⁺.", "B3LYP-D4": 2.156}, {"member": "V", "note": "In [V(NH₃)(H₂O)₅]³⁺.", "B3LYP-D4": 2.099}, {"member": "Cr", "note": "In [Cr(NH₃)(H₂O)₅]³⁺.", "B3LYP-D4": 2.041}, {"member": "Mn", "note": "In [Mn(NH₃)(H₂O)₅]³⁺.", "B3LYP-D4": 1.978}, {"member": "Fe", "note": "In [Fe(NH₃)(H₂O)₅]³⁺.", "B3LYP-D4": 2.094}, {"member": "Co", "note": "In [Co(NH₃)(H₂O)₅]³⁺.", "B3LYP-D4": 1.915}, {"member": "Ga", "note": "In [Ga(NH₃)(H₂O)₅]³⁺.", "B3LYP-D4": 2.003}, {"member": "Y", "note": "In [Y(NH₃)(H₂O)₇]³⁺.", "B3LYP-D4": 2.473}, {"member": "Mo", "note": "In [Mo(NH₃)(H₂O)₅]³⁺.", "B3LYP-D4": 2.18}, {"member": "Ru", "note": "In [Ru(NH₃)(H₂O)₅]³⁺.", "B3LYP-D4": 2.078}, {"member": "Rh", "note": "In [Rh(NH₃)(H₂O)₅]³⁺.", "B3LYP-D4": 2.025}, {"member": "In", "note": "In [In(NH₃)(H₂O)₅]³⁺.", "B3LYP-D4": 2.193}, {"member": "La", "note": "In [La(NH₃)(H₂O)₇]³⁺.", "B3LYP-D4": 2.71}, {"member": "Ce", "note": "In [Ce(NH₃)(H₂O)₈]³⁺.", "B3LYP-D4": 2.654}, {"member": "Ir", "note": "In [Ir(NH₃)(H₂O)₅]³⁺.", "B3LYP-D4": 2.052}, {"member": "Au", "note": "In [Au(NH₃)(H₂O)₃]³⁺.", "B3LYP-D4": 2.009}, {"member": "Bi", "note": "In [Bi(NH₃)(H₂O)₇]³⁺.", "B3LYP-D4": 2.43}]}]}